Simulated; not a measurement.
{"formula": "Nd5Ge3C", "space_group": "P6_3/mcm", "property": "plasma frequency and Fermi velocity", "method": {"name": "r²SCAN", "program": "Our DFT code and BoltzTraP2 26.3.1", "known_error": "In our tests on 28 metals, its plasma frequencies missed the measured ones by 13% in the median and were mostly too high, most of all in the magnets Fe and FeSn, at 1.7 and 2.6 times the measured."}, "notes": ["BoltzTraP2 interpolated the bands from 128 irreducible k-points. The sums over the Fermi surface are at 300 K, without spin–orbit coupling. The plasma frequency is Drude's, unscreened. All electrons are taken to have one mean free path λ, which isn't calculated. Correlations that make electrons heavier are left out.", "The remaining notes are on the crystal's structure and ground state.", "Nd is calculated as trivalent, with its 4f electrons held in the core, so their moment and levels are left out. Its PAW file is pslibrary's, regenerated with an added f projector that was set by agreement with VASP."], "structure": {"cell": {"a": 8.811, "c": 6.826}, "sites": [["Nd", "4d", "1/3", "2/3", 0], ["Nd", "6g", 0.2217, 0, 0.25], ["Ge", "6g", 0.5878, 0, 0.25], ["C", "2b", 0, 0, 0]], "relaxed_in": "r²SCAN", "starting_structure": "a calculated one from the Materials Project"}, "values": {"plasma_frequency_eV": 1.62, "rms_fermi_velocity_1e5_m_per_s": 1.61, "resistivity_times_mean_free_path_1e-16_ohm_m2": 34.1, "lowest_plasma_frequency_eV": 0.94, "highest_plasma_frequency_eV": 2.46, "resistivity_times_mean_free_path_along_best_axis_1e-16_ohm_m2": 15.2, "resistivity_times_mean_free_path_along_worst_axis_1e-16_ohm_m2": 89.5}, "ground_state": {"method": "r²SCAN", "program": "our DFT code", "energy_above_hull_meV_per_atom": 86, "magnetic_order_without_4f_moments": "none"}, "notes_on_the_results": {"notes": ["The plasma frequency is 0.94 eV in the ab plane and 2.46 along c, with a root mean square of 1.62. On their own k-mesh, these sums have 0.99 states per eV and atom at the Fermi level.", "The resistivity times λ is 89.5 × 10⁻¹⁶ Ω m² in the ab plane and 15.2 along c, with a harmonic mean of 34.1."]}, "run_times": {"this_property": ["Our DFT code, r²SCAN single point with band energies, 5 runs (18 atoms, 150 k-points): from 14 s (bands at 24 k-points) to 53 s (bands at 320 k-points) on 16 vCPUs (AMD EPYC), summing to 2.6 min.", "BoltzTraP2, band interpolation and Boltzmann transport, 3 runs (18 atoms, 9 bands): from 2 s (60 irreducible k-points) to 3 s (128 irreducible k-points) on 4 vCPUs (AMD EPYC), summing to 8 s.", "Together these used 42 vCPU-minutes."]}}